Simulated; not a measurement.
{"formula": "FeSn3Se", "space_group": "Pm-3m", "property": "Bader charges", "method": {"name": "r²SCAN, with Bader's analysis of the density", "program": "our DFT code", "known_error": "In our tests on over 100 crystals, our DFT code's and VASP's mean charges of an element differed by 0.01 e in the median, and by about 0.3 e at most, in perchlorates, where our DFT code's match a calculation with all the electrons."}, "notes": ["A Bader charge is not an oxidation state: in a salt it's usually smaller, and in an alloy it also counts how the atoms share the space.", "Our own script averages the atoms' charges, and gives any maximum of the density on a bond between two like atoms of a non-metal or metalloid to those atoms.", "The values leave out spin–orbit coupling.", "The remaining notes are on the crystal's structure and ground state.", "r²SCAN puts the magnetic metals Cr, Fe and Co too low in energy beside many of their compounds, so this crystal's energy above the hull may be too high."], "values": {"mean_charges_e": {"Fe": -0.48, "Sn": 0.51, "Se": -1.05}, "mean_basin_volumes_Å3": {"Fe": 14.1, "Sn": 23.3, "Se": 32.6}}, "structure": {"cell": {"a": 4.885}, "sites": [["Fe", "1a", 0, 0, 0], ["Sn", "3d", 0.5, 0, 0], ["Se", "1b", 0.5, 0.5, 0.5]], "relaxed_in": "r²SCAN", "starting_structure": "a calculated one from the Alexandria database"}, "ground_state": {"method": "r²SCAN", "program": "our DFT code", "energy_above_hull_meV_per_atom": 220, "magnetic_order": "none"}, "notes_on_the_results": {"notes": ["The remaining notes are on the crystal's structure and ground state.", "At its size, the gap in r²SCAN is typically 20 to 40% too narrow, by our tests, and can be under half the real one."]}, "run_times": {"this_property": ["Our DFT code, r²SCAN single point with Bader charges (5 atoms, 500 k-points): 13 s on 4 vCPUs (Intel Xeon)."]}}